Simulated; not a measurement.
{"formula": "Y2ZnGa2", "space_group": "C2/m", "property": "Bader charges", "method": {"name": "r²SCAN, with Bader's analysis of the density", "program": "our DFT code", "known_error": "In our tests on over 100 crystals, our DFT code's and VASP's mean charges of an element differed by 0.01 e in the median, and by about 0.3 e at most, in perchlorates, where our DFT code's match a calculation with all the electrons."}, "notes": ["Sites are numbered by element in the order of the structure's list, and are given only where an element's atoms differ by 0.05 e or more.", "A Bader charge is not an oxidation state: in a salt it's usually smaller, and in an alloy it also counts how the atoms share the space.", "Our own script averages the atoms' charges, and gives any maximum of the density on a bond between two like atoms of a non-metal or metalloid to those atoms.", "Electrons between the atoms, as in an electride, count as an atom's unless the density has a maximum there."], "caution": "The crystal's structure or ground state is in some doubt; see the notes after the results.", "structure": {"cell": {"a": 10.671, "b": 4.348, "c": 10.444, "beta": 118.25}, "sites": [["Y", "4i", 0.0135, 0, 0.329], ["Y", "4i", 0.1845, 0, 0.0972], ["Zn", "4i", 0.2742, 0, 0.6526], ["Ga", "4i", 0.3611, 0, 0.4356], ["Ga", "4i", 0.4829, 0, 0.1165]], "relaxed_in": "r²SCAN", "starting_structure": "a calculated one from the Alexandria database"}, "values": {"mean_charges_e": {"Y": 1.55, "Zn": -0.6, "Ga": -1.25}, "charges_of_unlike_sites_e": {"Y1": 1.58, "Y2": 1.52, "Ga1": -0.87, "Ga2": -1.63}, "mean_basin_volumes_Å3": {"Y": 17.5, "Zn": 19.9, "Ga": 25.9}}, "ground_state": {"method": "r²SCAN", "program": "our DFT code", "energy_above_hull_meV_per_atom": 23, "magnetic_order": "ferromagnetic", "kind_of_order_is_decided_in_this_method": false}, "notes_on_the_results": {"notes": ["The remaining notes are on the crystal's structure and ground state.", "The magnetic order is undecided, since a rougher run with opposed spins, which are slight within the atomic spheres, ended near or below parallel spins and wasn't followed up. DFT often gives a metal weak moments that the real one lacks, so this one's may not be real."]}, "run_times": {"this_property": ["Our DFT code, r²SCAN single point with Bader charges (10 atoms, 480 k-points, spin-polarised): 59 s on 16 vCPUs (AMD EPYC)."]}}